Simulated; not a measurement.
{"formula": "Cs2MgGe3Se8", "space_group": "P2_12_12_1", "property": "a calculation that gave no result", "of": "a U for most anions' p and metals' d shells, and the gap", "method": {"name": "ACBN0, starting from the crystal as relaxed in r²SCAN+rVV10", "program": "Octopus 16.4", "in_general": "ACBN0 gives most anions' p shells and most metals' filled or filling d shells a U, from their Hartree–Fock energy, self-consistently in PBEsol without spin–orbit coupling. Its orbitals aren't orthogonalised, which can change gaps by 1 eV. A magnet starts from its ground state's order, and its orbitals' states aren't searched. On 67 crystals, four magnetic, our tests missed measured gaps by 0.5 eV on average, and by up to 2.4. Our own scripts read the gaps from them."}, "notes": ["Its times may leave out other runs that it had begun."], "structure": {"cell": {"a": 7.677, "b": 12.608, "c": 17.796}, "sites": [["Cs", "4a", 0.2292, 0.1865, 0.3487], ["Cs", "4a", 0.243, 0.122, 0.947], ["Mg", "4a", 0.0151, 0.0013, 0.6531], ["Ge", "4a", 0.0136, 0.5252, 0.3459], ["Ge", "4a", 0.2363, 0.5527, 0.6767], ["Ge", "4a", 0.241, 0.5614, 0.0168], ["Se", "4a", -0.0026, 0.4007, 0.4496], ["Se", "4a", 0.0066, 0.9105, 0.2632], ["Se", "4a", 0.0074, 0.1247, 0.7679], ["Se", "4a", 0.0145, 0.1226, 0.5361], ["Se", "4a", 0.2203, 0.3688, 0.6409], ["Se", "4a", 0.2321, 0.1324, 0.151], ["Se", "4a", 0.2342, 0.3774, 0.0512], ["Se", "4a", 0.2397, 0.3703, 0.8427]], "relaxed_in": "r²SCAN+rVV10", "starting_structure": "a measured one from the Crystallography Open Database"}, "notes_on_the_results": {"notes": ["The calculation was stopped at our limit on time or memory, which doesn't show that ACBN0 fails here."]}, "run_times": {"this_calculation": ["Octopus, PBEsol ACBN0 self-consistent DFT+U ground state, unfinished (56 atoms, 2×2×2 k-mesh, 46×74×106 real-space grid): 2.0 h on 60 vCPUs (Intel Xeon)."]}}